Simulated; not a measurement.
{"formula": "KAgTiTe3", "space_group": "P2_1/m", "property": "Bader charges", "method": {"name": "r²SCAN+rVV10, with Bader's analysis of the density", "program": "our DFT code", "known_error": "In our tests on over 100 crystals, our DFT code's and VASP's mean charges of an element differed by 0.01 e in the median, and by about 0.3 e at most, in perchlorates, where our DFT code's match a calculation with all the electrons."}, "notes": ["Sites are numbered by element in the order of the structure's list, and are given only where an element's atoms differ by 0.05 e or more.", "A Bader charge is not an oxidation state: in a salt it's usually smaller, and in an alloy it also counts how the atoms share the space.", "Our own script averages the atoms' charges, and gives any maximum of the density on a bond between two like atoms of a non-metal or metalloid to those atoms.", "The values leave out spin–orbit coupling.", "The remaining notes are on the crystal's structure and ground state.", "r²SCAN+rVV10 puts Cu's and Ag's filled d levels too high, so such a compound's gap is typically 0.6 to 1.1 eV too narrow, and can close."], "structure": {"cell": {"a": 8.59, "b": 4.081, "c": 10.514, "beta": 110.42}, "sites": [["K", "2e", 0.2547, 0.25, 0.2872], ["Ag", "2e", 0.0685, 0.25, 0.6021], ["Ti", "2e", 0.6981, 0.25, 0.1669], ["Te", "2e", 0.0957, 0.25, 0.8695], ["Te", "2e", 0.5464, 0.25, 0.8778], ["Te", "2e", 0.7209, 0.25, 0.4314]], "relaxed_in": "r²SCAN+rVV10", "starting_structure": "a calculated one, made by putting other elements into a structure from the Materials Project or the Crystallography Open Database and relaxing it with the learned potential PET-OMat"}, "values": {"mean_charges_e": {"K": 0.79, "Ag": 0.03, "Ti": 1.54, "Te": -0.79}, "charges_of_unlike_sites_e": {"Te1": -0.81, "Te2": -0.87, "Te3": -0.68}, "mean_basin_volumes_Å3": {"K": 21.6, "Ag": 20.8, "Ti": 11.3, "Te": 39.7}}, "ground_state": {"method": "r²SCAN+rVV10", "program": "our DFT code", "energy_above_hull_meV_per_atom": 7, "magnetic_order": "none"}, "notes_on_the_results": {"notes": ["The remaining notes are on the crystal's structure and ground state.", "Spin–orbit coupling takes the ground state's density of states at the Fermi level from 0.00 to 0.05 per eV per atom."]}, "run_times": {"this_property": ["Our DFT code, r²SCAN+rVV10 single point with Bader charges (12 atoms, 240 k-points): 29 s on 16 vCPUs (Intel Xeon)."]}}